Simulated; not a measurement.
{"material": "amorphous Ta₇₀Bi₃₀ oxide", "family": "optical oxide films and glasses", "design": {"base": "Ta", "second": "Bi", "second_percent": 30, "third": null, "third_percent": 0, "fourth": null, "fourth_percent": 0}, "nominal_atomic_percent": {"Bi": 9.38, "O": 68.75, "Ta": 21.88}, "method": "One cell of this glass, which learned potentials quenched from the melt and DFT then relaxed. One cell's values scatter about the glass's. Springs kept the hot anions from pairing. So fast a quench leaves more disorder than a real glass has, and the composition may really crystallise or unmix. VASP then calculated the cells in r²SCAN+rVV10 at one k-point, without spin. A cell counts as relaxed if no force is over 0.15 eV/Å. A learned potential proposes how the ions follow a strain or a field, and directions in which it slides are pinned. That can leave one cell's modulus a fifth too high. The moduli are Voigt's averages, an upper bound. Neighbours are counted within 1.32 times the cation's usual distance to its three nearest anions, and their means are over the cations. The mean bond length averages each kind of bond's median. The formation energy is from the elements' crystals and molecules, whose runs had their own cutoff and k-meshes, with no correction. The electrons' responses are plain r²SCAN's. ε∞ and the Born charges are from our DFT code, by perturbation theory on a 3×3×3 mesh, and the ions' part of κ from its r²SCAN+rVV10 forces at one k-point. For the charges and the ions' part, our DFT code first relaxed each cell's atoms and volume again, in r²SCAN+rVV10. ε∞, the other values and any relaxed structure shown are of the cells as VASP had relaxed them. The spectrum is VASP's, of independent electrons on a 2×2×2 mesh, with the empty bands raised by HSE06's shift. Tauc's line is fitted where α is 30,000 to 200,000 per cm, and no gap is given where it ends well below the cells' lowest transitions. The index is at 633 nm, from our DFT code's ε∞, with that spectrum's dispersion.", "check_against_measurements": {"summary": "Against measurements on dense films and bulk glasses of oxides and oxynitrides, this method's mean error, and its root-mean-square error in a change, were: density 1% low and 5% (45 cases); Young's modulus 18% low and 21% (29 cases); index 1% high and 3% (34 cases); dielectric constant κ 3% low and 37% (76 cases); Tauc gap 13% low and 23% (31 cases, and 1 with no value). Over amorphous materials of all sorts, they were 1% high and 2% for 50 bond lengths, and 1% high and 13% for 53 coordination numbers. No formation energy or thermal conductivity was compared. Those cases had ε∞, the Born charges and the forces from VASP, so the index and κ with our DFT code's haven't been compared with measurements.", "properties": {"density": {"bar": "met", "least_change_taken_as_resolved": "12%"}, "Young's modulus": {"bar": "missed, with an error in a change of 21% (23% among films), against a bar of 11% and 64% for predicting no change", "least_change_taken_as_resolved": "26%"}, "refractive index": {"bar": "missed, with an error in a change of 4.1% among films, against a bar of 3.5% and 19% for predicting no change", "least_change_taken_as_resolved": "7%"}, "dielectric constant κ": {"bar": "missed, with an error in a change of 37% (45% among films), against a bar of 15% and 90% for predicting no change", "least_change_taken_as_resolved": "57%"}, "Tauc gap": {"bar": "missed, with an error in a change of 23%, against a bar of 9% and 39% for predicting no change", "least_change_taken_as_resolved": "26%"}, "mean bond length": {"bar": "missed, with an error in a change of 2.7% among films, against a bar of 2% and 22% for predicting no change", "least_change_taken_as_resolved": "4%"}, "mean coordination number": {"bar": "missed, with an error in a change of 13% (15% among films), against a bar of 10% and 69% for predicting no change", "least_change_taken_as_resolved": "17%"}}}, "atoms_in_the_cell": {"Bi": 9, "O": 66, "Ta": 21}, "density_g_per_cm3": 7.836, "youngs_modulus_gpa": 66.669, "mean_coordination": 5.8, "mean_bond_length_angstrom": 2.081, "formation_energy_ev_per_atom": -2.662, "static_dielectric_constant": 26.84, "refractive_index": 2.184, "tauc_gap_ev": 4.334, "bulk_modulus_gpa": 35.969, "shear_modulus_gpa": 27.987, "electronic_dielectric_constant": 4.545, "hse06_gap_between_levels_at_gamma_ev": 4.128, "failures": [], "structure_from_the_learned_potential": {"cubic_cell_side_angstrom": 11.445, "positions_angstrom": {"Bi": [[0.593, 5.139, 9.92], [8.047, 7.424, 6.113], [6.371, 6.945, 2.017], [1.863, 0.515, 1.381], [3.591, 9.203, 3.428], [5.823, 10.843, 1.151], [5.0, 8.218, 9.329], [1.548, 7.099, 7.032], [2.839, 5.351, 3.41]], "O": [[10.471, 0.601, 8.88], [5.018, 3.657, 10.696], [9.423, 9.535, 10.46], [10.456, 6.509, 2.936], [4.739, 10.331, 5.078], [0.748, 6.836, 0.426], [1.823, 5.271, 8.066], [7.594, 9.927, 5.4], [11.223, 3.186, 9.621], [3.205, 2.855, 8.795], [9.834, 10.954, 2.869], [9.817, 9.658, 7.759], [0.38, 2.898, 4.025], [3.192, 7.903, 10.428], [6.071, 0.849, 5.873], [0.218, 7.695, 8.654], [7.595, 3.22, 5.251], [4.276, 0.874, 10.481], [5.777, 9.944, 10.48], [11.195, 11.283, 0.229], [5.883, 1.755, 8.387], [10.51, 8.597, 1.396], [4.685, 7.381, 4.368], [10.754, 6.79, 5.813], [4.885, 3.262, 6.486], [4.627, 5.289, 8.313], [9.348, 3.421, 3.009], [4.073, 11.337, 2.698], [3.398, 6.699, 1.827], [6.107, 8.387, 6.802], [8.273, 6.732, 1.144], [0.808, 9.309, 4.628], [10.418, 4.726, 0.831], [0.92, 0.388, 3.438], [3.648, 7.814, 7.312], [5.758, 2.401, 3.55], [1.949, 3.088, 6.326], [5.112, 8.986, 1.868], [4.821, 10.553, 8.016], [2.134, 9.31, 1.468], [1.178, 4.738, 2.346], [8.396, 1.786, 7.429], [2.226, 4.271, 10.922], [1.663, 1.405, 10.546], [3.306, 1.481, 4.609], [7.025, 4.207, 8.027], [7.669, 4.1, 10.487], [6.075, 6.503, 10.347], [8.587, 7.247, 8.154], [6.701, 11.242, 3.343], [7.394, 10.884, 7.927], [3.201, 2.257, 1.197], [9.708, 0.036, 5.672], [7.076, 0.887, 10.599], [3.407, 5.497, 5.893], [7.467, 8.226, 3.339], [7.963, 10.085, 1.418], [1.609, 6.916, 4.106], [6.915, 5.141, 3.202], [9.846, 9.044, 4.355], [6.486, 5.958, 6.097], [0.298, 2.197, 1.215], [9.551, 1.891, 11.362], [9.937, 6.928, 10.522], [0.684, 0.394, 5.909], [7.247, 2.588, 1.572]], "Ta": [[7.481, 3.439, 3.386], [2.358, 7.693, 0.629], [3.27, 2.718, 10.829], [9.212, 0.057, 7.501], [3.363, 3.97, 7.354], [11.167, 3.585, 2.273], [5.611, 0.225, 9.409], [5.053, 0.814, 4.16], [1.505, 1.809, 5.045], [11.213, 1.515, 10.371], [8.149, 9.939, 3.546], [10.08, 6.6, 0.946], [6.76, 2.733, 6.927], [9.795, 10.126, 0.753], [7.819, 2.452, 11.293], [9.906, 8.222, 9.05], [6.029, 10.351, 6.504], [4.806, 6.783, 6.113], [11.232, 7.56, 4.254], [6.01, 4.823, 9.588], [11.105, 10.793, 4.468]]}}, "structure_relaxed_by_dft": {"cubic_cell_side_angstrom": 11.26, "positions_angstrom": {"Bi": [[0.104, 5.096, 9.948], [8.007, 7.347, 6.066], [6.262, 6.941, 2.111], [2.282, 0.351, 1.158], [3.495, 8.966, 3.316], [6.061, 10.661, 1.197], [5.145, 8.143, 9.064], [1.604, 7.619, 7.619], [3.148, 5.234, 3.211]], "O": [[10.183, 0.396, 8.733], [4.688, 3.862, 10.269], [9.094, 9.108, 10.545], [10.503, 6.346, 3.246], [4.616, 10.255, 4.909], [0.725, 6.777, 0.076], [1.933, 5.556, 7.952], [7.745, 10.107, 5.639], [9.663, 2.743, 10.156], [2.943, 2.976, 8.515], [9.768, 10.863, 2.783], [9.387, 9.196, 7.823], [10.885, 1.914, 4.031], [3.132, 7.804, 9.87], [5.892, 0.927, 5.752], [10.88, 6.947, 8.571], [7.362, 3.147, 5.081], [3.824, 0.96, 10.24], [5.561, 9.869, 10.345], [0.083, 10.76, 0.078], [5.585, 1.765, 8.17], [10.487, 8.426, 1.582], [4.662, 7.034, 3.993], [0.479, 7.097, 5.826], [4.773, 3.421, 6.404], [4.717, 5.59, 7.899], [9.186, 3.877, 3.185], [4.091, 11.216, 2.466], [3.684, 6.362, 1.301], [6.066, 8.301, 6.415], [8.314, 6.321, 1.697], [1.106, 9.448, 4.052], [10.781, 4.696, 1.103], [1.35, 0.555, 3.048], [3.621, 7.868, 6.712], [5.833, 2.176, 3.079], [1.776, 3.319, 6.066], [5.148, 8.893, 1.869], [4.567, 10.407, 7.84], [2.39, 8.998, 1.219], [1.277, 3.695, 3.271], [8.149, 1.583, 7.213], [2.074, 4.578, 10.724], [1.213, 1.908, 10.173], [3.418, 1.885, 4.339], [7.01, 4.146, 7.954], [7.288, 4.052, 10.558], [5.908, 6.544, 10.365], [7.778, 7.022, 8.338], [6.727, 10.999, 3.413], [7.056, 10.661, 7.989], [2.961, 2.419, 1.066], [10.004, 11.234, 5.765], [6.637, 1.172, 10.449], [3.345, 5.41, 5.472], [7.419, 8.068, 3.812], [7.932, 9.517, 1.673], [1.878, 6.981, 3.297], [6.192, 4.879, 2.971], [9.955, 8.995, 4.41], [6.547, 5.875, 5.761], [10.976, 1.99, 1.138], [9.014, 0.519, 0.087], [9.524, 6.456, 10.643], [1.196, 0.523, 5.564], [7.839, 2.488, 1.569]], "Ta": [[7.297, 3.456, 3.242], [2.49, 7.399, 0.325], [2.969, 2.963, 10.516], [8.942, 11.124, 7.338], [3.129, 4.182, 7.148], [10.83, 3.244, 2.462], [5.273, 0.329, 9.289], [4.951, 0.839, 4.012], [1.542, 2.116, 4.648], [10.782, 1.166, 10.394], [8.195, 9.78, 3.7], [10.049, 6.525, 1.305], [6.56, 2.741, 6.796], [9.694, 10.038, 0.825], [7.968, 2.356, 11.011], [9.282, 7.791, 9.151], [5.861, 10.283, 6.416], [4.796, 6.605, 5.907], [0.223, 7.674, 4.123], [5.958, 4.915, 9.426], [11.18, 10.97, 4.26]]}}, "run_times": ["r²SCAN response to a field in our DFT code, 8 runs (96 to 103 atoms): 42 to 52 s each on one H100.", "r²SCAN+rVV10 relaxation in our DFT code, 4 runs (96 to 103 atoms): 95 to 338 s each on 8 vCPUs (AMD EPYC, Intel Xeon).", "r²SCAN+rVV10 force constants in our DFT code, along moves proposed by the learned potential PET-MAD-S 1.6, 4 runs (96 to 103 atoms): 183 to 239 s each on 8 vCPUs (AMD EPYC)."]}